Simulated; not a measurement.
{"formula": "CsTb2Ag3Se5", "space_group": "Cmcm", "property": "refractive index and optical absorption", "method": {"name": "r²SCAN+rVV10 by independent particles, moved to HSE06's gap, without excitons, local fields, phonons or spin–orbit coupling", "program": "our DFT code", "known_error": "We have no test with 4f electrons held in the core, and in our tests on 54 other crystals with direct gaps over 1.2 eV, it missed the refractive index measured below the gap by 3% on average."}, "notes": ["The 4f electrons of Tb are held in the core, so every transition from or to them is missing, and the real crystal can absorb light below these onsets.", "The onsets share the error of HSE06's gap. In our tests on 80 compounds of Cu or Ag, HSE06 missed the measured gap by 0.35 eV on average, and was usually too narrow.", "The remaining notes are on the crystal's structure and ground state.", "Tb is calculated as trivalent, with its 4f electrons held in the core, so their moment and levels are left out. Its PAW file is pslibrary's, regenerated with an added f projector that was set by agreement with VASP.", "r²SCAN+rVV10 puts Cu's and Ag's filled d levels too high, so such a compound's gap is typically 0.6 to 1.1 eV too narrow, and can close."], "caution": "Some of these results are doubtful; see the notes after them.", "structure": {"cell": {"a": 4.266, "b": 15.398, "c": 17.423}, "sites": [["Cs", "4c", 0, 0.0605, 0.25], ["Ag", "4c", 0, 0.3434, 0.25], ["Ag", "8f", 0, 0.4178, 0.5405], ["Tb", "8f", 0, 0.1932, 0.5954], ["Se", "4c", 0, 0.7458, 0.25], ["Se", "8f", 0, 0.1807, 0.0698], ["Se", "8f", 0, 0.4316, 0.1168]], "relaxed_in": "r²SCAN+rVV10", "starting_structure": "a measured one from the Crystallography Open Database"}, "values": {"refractive_index_at_long_wavelengths": 2.64, "electronic_permittivity": 6.95, "refractive_index_at_589_nm": 2.95, "refractive_index_at_589_nm_by_polarisation": {"along a": 2.94, "along b": 2.89, "along c": 3.02}, "birefringence_at_long_wavelengths": 0.094, "birefringence_at_589_nm": 0.125, "abbe_number": null, "onset_of_direct_absorption_at_1_per_μm_eV": 2.29, "onset_above_band_gap_eV": 0.23, "onset_of_direct_absorption_at_10_per_μm_eV": 2.94, "direct_absorption_at_589_nm_per_μm": 0.43, "efficiency_of_an_ideal_solar_cell_0.5_μm_thick_by_direct_absorption_percent": 17.0}, "ground_state": {"method": "r²SCAN+rVV10", "program": "our DFT code", "energy_above_hull_meV_per_atom": 0, "magnetic_order_without_4f_moments": "none"}, "notes_on_the_results": {"notes": ["Every transition is moved up by 0.50 eV, which makes the least direct gap 2.06 eV, as in HSE06. That is also its band gap.", "The transition across r²SCAN+rVV10's least direct gap, at Γ, is allowed: its Kane energy 2|p|²/m is 1.60 eV, as a mean over polarisations (4.8 along a, 0.00 along b and 0.00 along c).", "Some polarisation reaches 1 per μm at 2.08 eV, and at 2.34 eV all of them do, a spread of 0.26 eV. By axis, it is first reached at 2.08 eV along a, 2.31 eV along b and 2.34 eV along c.", "Up to 9 eV, the mean ε₂, smoothed by 0.1 eV, has a peak of 9.0 at 4.0 eV.", "Light of 589 nm lies above the direct gap, so the index there is the real part of a complex one, which we haven't tested and which can change fast with the wavelength. The mean index rises by 0.2787 from 656 to 486 nm, for an Abbe number of 7.0, which doesn't count, since the crystal absorbs at or near those wavelengths.", "Sunlight (AM1.5G) offers 13.3 mA/cm² above the band gap of 2.06 eV, of which a film 500 nm thick on a mirror, with no reflection at its front, absorbs 10.6. With only the radiative loss of a perfect absorber with that gap, a film's efficiency would be 17.0%."]}, "run_times": {"this_property": ["Our DFT code, HSE06 single point with band energies (22 atoms, 20 k-points, bands at 2 k-points): 4.2 min on 32 vCPUs (AMD EPYC).", "Our DFT code, r²SCAN+rVV10 single point with independent-particle optics (22 atoms, 40 k-points, 20-point k-mesh for the optics, 291 bands, k·p interpolation between the k-points): 3.2 min on 4 vCPUs (Intel Xeon).", "Our DFT code, r²SCAN+rVV10 single point with independent-particle optics (22 atoms, 40 k-points, 1 k-point for the optics, 59 empty bands): 32 s on 16 vCPUs (AMD EPYC).", "Together these used 2.6 vCPU-hours."]}}